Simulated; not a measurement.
{"formula": "V3B4", "space_group": "Immm", "property": "vacancy", "of": {"defect": "V vacancy", "site": ["V", "2a", 0, 0, 0], "charge": 0}, "method": {"name": "r²SCAN supercell, relaxed in a fixed cell", "program": "dft", "known_error": "In 25 pure metals the vacancy's energy was 0.3 eV from the measured one on average and up to 1.1 eV off; no alloy or metallic compound was checked, and of magnetic compounds only two oxides, whose O vacancies were 0.3 and 0.9 eV too high."}, "notes": ["It is in a supercell of 91 atoms that repeats every 10.0 Å.", "In the compound the chemical potential of V is at most its element's, and wherever it is lower, the vacancy costs less by as much.", "An element's sites are numbered in the order in which the structure lists them."], "structure": {"cell": {"a": 2.967, "b": 3.025, "c": 13.155}, "sites": [["V", "2a", 0, 0, 0], ["V", "4j", 0.5, 0, 0.1875], ["B", "4i", 0, 0, 0.4344], ["B", "4j", 0.5, 0, 0.3633]], "relaxed_in": "r²SCAN", "starting_structure": "a calculated one from the Materials Project"}, "values": {"formation_energy_with_its_atom_put_in_its_element_eV": 3.58, "the_same_with_no_atom_moved_eV": 3.67, "element_as": "bcc V (space group Im-3m)", "change_of_net_moment_muB": 0.0}, "ground_state": {"method": "r²SCAN", "program": "dft", "energy_above_hull_meV_per_atom": 0, "magnetic_order": "none"}, "notes_on_the_results": {"notes": ["Of the sites that DFT relaxed, the cheapest is V1.", "Relaxing moves the nearest atoms: 12 B by 0.03 Å inwards on average.", "A learned potential (PET-OMat) gave DFT its first guesses, and found no other low minimum by pushing the atoms around this vacancy. Also relaxed: V2, 0.34 eV higher (its largest move is B's 0.08 Å)."]}, "run_times": {"this_property": ["The learned potential PET-OMat, relaxations of a supercell with a vacancy (90 atoms, 2 defect positions): 38 s on 16 vCPUs (Intel Xeon).", "r²SCAN relaxation in a fixed cell, 3 runs (3×3×3 k-mesh, 4 steps): from 1.8 min to 7.2 min (both of those: 90 atoms) on 16 vCPUs, summing to 12 min.", "r²SCAN single point, 8 runs: from 25 s (90 atoms, 3×3×3 k-mesh) to 5.9 min (90 atoms, 3×3×3 k-mesh, spin-polarised) on 16 vCPUs, summing to 22 min.", "r²SCAN single point (7 atoms, 351 k-points): 8 s on 4 vCPUs (AMD EPYC).", "Together these used 9.0 vCPU-hours.", "Its runs, timed or not, include those on the perfect crystal, but not any shared ones behind its element's energy."]}}